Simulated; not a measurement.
{"formula": "TiTa2Ir9", "space_group": "P4/mmm", "property": "optical response and colour of a metal", "method": {"name": "r²SCAN", "program": "dft", "known_error": "In our tests on 21 metals, its reflectance near 633 nm missed the measured one by 4 percentage points in the median, but by 19 to 28 in copper, TiN and AuAl₂, and in an earlier test by 38 in VN."}, "notes": ["The spectrum is that of independent particles, without local fields or spin–orbit coupling. The free electrons' damping isn't calculated, but taken as 0.1 eV. The transitions between bands are smeared by 0.1 eV, and their lifetimes, which would smooth peaks and dips, are left out.", "A reflectance is a flat surface's at normal incidence, and the colour is that of its mirror reflection in daylight. They and ε are means over polarisations. The film is free-standing and has that mean ε, and the sunlight is AM1.5G. The sphere is far smaller than the wavelength, and a value for a range is a mean over photon energy.", "The lowest plasmon is taken as the first energy at which ε₁ rises through zero with an ε₂ under 2, or under 5 if that zero is sharp. The strongest peak of energy loss can lie far higher. Over 8 eV ε₁ often grazes zero, so the plasmon can be many eV wide, and another zero could have counted. Its energy hasn't been tested against measurement."], "structure": {"cell": {"a": 3.884, "c": 11.641}, "sites": [["Ti", "1a", 0, 0, 0], ["Ta", "2g", 0, 0, 0.3303], ["Ir", "1c", 0.5, 0.5, 0], ["Ir", "2e", 0, 0.5, 0.5], ["Ir", "2h", 0.5, 0.5, 0.3331], ["Ir", "4i", 0, 0.5, 0.1654]], "relaxed_in": "r²SCAN", "starting_structure": "a calculated one from the Alexandria database"}, "values": {"unscreened_plasma_energy_of_free_electrons_eV": 5.26, "least_unscreened_plasma_energy_over_polarisations_eV": 5.06, "polarisation_of_plasmon_and_onset": "none, as they are those of the mean ε", "lowest_plasmon_eV": 14.04, "interband_onset_eV": null, "reflectance_percent": {"450 nm": 61, "550 nm": 60, "633 nm": 56, "650 nm": 54}, "permittivity_at_633_nm": {"ε1": 28, "ε2": 29}, "interband_ε2": {"0.5 eV": 21, "0.75 eV": 21, "1 eV": 26, "1.25 eV": 40, "1.5 eV": 23, "2 eV": 32, "3 eV": 38, "5 eV": 13}, "colour_CIELAB": {"L*": 81, "a*": -1, "b*": -2, "C*": 2}, "sunlight_absorbed_by_an_opaque_piece_percent": 41, "daylight_through_a_10_nm_film_percent": 10, "width_of_hyperbolic_range_eV": 0.0, "absorption_of_a_small_sphere_in_water_um2_per_um3": {"400 to 700 nm": 5.7, "700 to 1350 nm": 3.8}, "mean_interband_ε2_from_800_to_2500_nm": 27}, "ground_state": {"method": "r²SCAN", "program": "dft", "energy_above_hull_meV_per_atom": 0, "magnetic_order": "none"}, "notes_on_the_results": {"notes": ["The free electrons' plasma energy is 5.26 eV (5.4 across c and 5.1 along c). The mean ε₁ first rises through zero at 0.80 eV, but with an ε₂ of 28 that is too damped to count as a plasmon. The lowest zero that is sharp, or has little loss, is the plasmon at 14.04 eV.", "Up to 8 eV, the mean ε₂ of the transitions between bands has local peaks of 40 at 1.2 eV and 39 at 2.8 eV. It is already over 1 at 0.3 eV, the lowest energy that is looked at, so no onset is given. A clear window, in which it stays under 1 just above the plasmon, is looked for only where the plasmon lies under 5 eV.", "Between 0.5 and 5 eV, a small sphere of it in water absorbs with its most prominent peak at 1.53 eV, where its cross-section for each volume is 5.6 μm² per μm³ and ε is 8.3 + 23i for the polarisation that absorbs most. By 5 eV that cross-section has risen further, to 36. The sphere's plasmon needs ε₁ near −3.5 and a small ε₂."]}, "run_times": {"this_property": ["r²SCAN single point with independent-particle optics (12 atoms, 324 k-points, 162-point k-mesh for the optics, 211 bands, k·p interpolation between the k-points): 3.4 min on 4 vCPUs (AMD EPYC)."]}}